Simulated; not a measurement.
{"material": "amorphous Lu₀.₆Ta₀.₄O₁.₉ on monolayer WSe₂", "family": "amorphous insulators on monolayer channels", "design": {"channel": "WSe2", "host": "Lu", "guest": "Ta", "share": 0.4, "nitrogen": 0}, "what": "one periodic stack of amorphous Lu₀.₆Ta₀.₄O₁.₉ and monolayer WSe₂, with two interfaces", "formula": "Lu24Ta16W12H8O80Se24", "method": "A stack is periodic, with one perfect trigonal prismatic sheet of 12 formula units between the two faces of a film of the insulator. The film was melted and quenched alone by the learned potential PET-MAD, with every mass set to 25 u, and four hydrogens on each face, which extra anions balance (two H₂O in an oxide). Restraints kept it within 21 Å, the anions apart, and each hydrogen on an anion near its face. That potential, with D3's dispersion, laid the sheet on the film and set the stack's height. Then r²SCAN+rVV10 relaxed its atoms for up to about eight steps at Γ, and r²SCAN at one other k-point lined up the sheet and the film's middle by the potentials at their atoms. The insulator's edges are medians over 6 cells of the glass alone, which PET-MAD quenched and r²SCAN relaxed. They are from PBE0 with 1/ε∞ of exact exchange, in one snapshot of PET-MAD's zero-point and 300 K vibrations. The sheet is cut from the 2H crystal, as r²SCAN+rVV10 relaxes that. Its edges are the free sheet's in HSE06, each moved as spin–orbit coupling moves r²SCAN's. The code is our DFT code, but for the crystal, the spin–orbit shifts and the glass's ε∞, which are VASP's.", "check_against_measurements": {"summary": "This method failed its check, against 20 barriers for holes by photoemission on MoS₂ and WS₂ of one or more layers. A change of insulator was 1.31 eV off (root mean square), where 0.5 was allowed and predicting no change gives 1.28. The values were 1.0 eV off, and the worst, one each of TiO₂ and ZnO, 2.5 eV. Three changes of channel on silica were 0.95 eV off, against 0.57. Six conduction edges by internal photoemission were from 0.4 eV too low to 1.4 eV too high. These figures are from before hydrogen was tethered to the anions in the melt. The channel's gap, which the barrier for electrons subtracts, is unchecked, as are the density, the permittivity and the bonds.", "properties": {}}, "caveats": ["The barriers rest on the dipoles of the film's faces, which the potential and the assumed amount of hydrogen set, and the standard errors leave that out. The potential feels no long-range field, and nothing keeps a film unpolarised. So a stack's barriers are for the film's middle, between faces whose own can differ by 2 eV. An insulator that is grown on a sheet may meet it quite differently, and its screening of the sheet's gap isn't included.", "A stack has a gap if r²SCAN gives it over 0.3 eV at its one k-point. The others are averaged in, and the mean is unsound if they are the majority.", "By our own rule, a cell is partly crystallised if its cations' strongest Bragg peak is over half a perfect crystal's. Glassy ones have 0.15 to 0.4 of it, and some lie between.", "The hybrid's gaps of these glasses can miss those of real films by about 2 eV either way. Silica's is 9.9 eV against a measured 8.9 (Afanas'ev and Stesmans, 2000).", "The quick quench leaves defects in some films, such as molecules of water, or silicon with under four anions."], "this_stack": {"electron_barrier_ev": 1.808, "hole_barrier_ev": 2.374, "r2scan_gap_at_one_k_point_ev": 2.268}, "mean_of_all_stacks": {"electron_barrier_ev": 1.62, "hole_barrier_ev": 2.561, "percent_with_a_gap": 100.0}, "partly_crystallised": false, "strongest_bragg_peak_of_the_cations": 0.277, "closest_pair_across_without_hydrogen": {"atoms": "Se–O", "angstrom": 3.05}, "hydrogens_on_no_anion": 0, "oxygens_with_two_or_more_hydrogens": 0, "quench_ps": 14.7, "structure_from_learned_potential": {"lattice_angstrom": [[11.424, 0.0, 0.0], [-5.712, 9.894, 0.0], [0.0, 0.0, 25.549]], "sites_fractional": [["W", 0.1541, 0.66, 0.0621], ["Se", 0.818, 0.326, 0.9986], ["Se", 0.8173, 0.3259, 0.1274], ["W", 0.3181, 0.9926, 0.062], ["Se", 0.9858, 0.6593, 0.9971], ["Se", 0.9854, 0.6577, 0.1255], ["W", 0.153, 0.1598, 0.0632], ["Se", 0.8186, 0.8268, 0.997], ["Se", 0.8184, 0.8264, 0.1269], ["W", 0.3192, 0.4935, 0.0629], ["Se", 0.9867, 0.159, 0.9986], ["Se", 0.9852, 0.1591, 0.1281], ["W", 0.4861, 0.8272, 0.0626], ["Se", 0.1522, 0.4919, 0.9977], ["Se", 0.1523, 0.4933, 0.1281], ["W", 0.4853, 0.3276, 0.062], ["Se", 0.1522, 0.9938, 0.997], ["Se", 0.1521, 0.9921, 0.1275], ["W", 0.6519, 0.6598, 0.0622], ["Se", 0.318, 0.3267, 0.9975], ["Se", 0.3196, 0.327, 0.1279], ["W", 0.8181, 0.9932, 0.0626], ["Se", 0.4854, 0.66, 0.9973], ["Se", 0.4862, 0.6605, 0.1278], ["W", 0.651, 0.1584, 0.0625], ["Se", 0.3199, 0.8265, 0.9971], ["Se", 0.3191, 0.8273, 0.1276], ["W", 0.8172, 0.4925, 0.0621], ["Se", 0.4855, 0.1599, 0.9971], ["Se", 0.4835, 0.1602, 0.1261], ["W", 0.9858, 0.827, 0.0619], ["Se", 0.6521, 0.4936, 0.9968], ["Se", 0.6521, 0.4932, 0.1273], ["W", 0.9859, 0.3259, 0.0633], ["Se", 0.6525, 0.9935, 0.9972], ["Se", 0.6519, 0.9938, 0.1279], ["O", 0.8465, 0.2124, 0.2865], ["O", 0.0789, 0.2434, 0.2785], ["Ta", 0.4126, 0.4856, 0.7556], ["O", 0.4257, 0.9544, 0.4235], ["O", 0.8936, 0.7772, 0.5298], ["Lu", 0.4554, 0.1507, 0.4313], ["O", 0.8075, 0.3401, 0.7754], ["Lu", 0.0323, 0.2495, 0.427], ["Lu", 0.0846, 0.3123, 0.5397], ["O", 0.4443, 0.3365, 0.7521], ["O", 0.4011, 0.6837, 0.6134], ["Lu", 0.0366, 0.6218, 0.3895], ["O", 0.3209, 0.4648, 0.2556], ["O", 0.992, 0.9034, 0.43], ["Ta", 0.8324, 0.8371, 0.5971], ["O", 0.2538, 0.3868, 0.4656], ["Ta", 0.9443, 0.0943, 0.3152], ["O", 0.6751, 0.7946, 0.5546], ["O", 0.6221, 0.8692, 0.8641], ["O", 0.1408, 0.8041, 0.5104], ["O", 0.7627, 0.6134, 0.8553], ["O", 0.2904, 0.2379, 0.6648], ["O", 0.0217, 0.9669, 0.595], ["Ta", 0.3995, 0.9431, 0.6814], ["O", 0.3955, 0.4509, 0.3568], ["O", 0.3432, 0.1375, 0.3524], ["Ta", 0.4874, 0.7013, 0.5494], ["Ta", 0.4457, 0.2435, 0.6882], ["Lu", 0.2478, 0.6688, 0.7639], ["O", 0.9569, 0.3321, 0.4848], ["O", 0.4639, 0.5192, 0.5485], ["O", 0.2054, 0.8326, 0.717], ["O", 0.2409, 0.083, 0.4485], ["O", 0.8657, 0.126, 0.3755], ["O", 0.6898, 0.1808, 0.5652], ["Lu", 0.0804, 0.1267, 0.6511], ["O", 0.4069, 0.6763, 0.4832], ["O", 0.2432, 0.2271, 0.5517], ["O", 0.0223, 0.9654, 0.7142], ["O", 0.0129, 0.7853, 0.8007], ["O", 0.7354, 0.8038, 0.7518], ["O", 0.2385, 0.4636, 0.759], ["Lu", 0.3161, 0.5585, 0.4065], ["O", 0.1392, 0.6406, 0.3058], ["O", 0.7982, 0.6912, 0.6339], ["Lu", 0.8054, 0.1582, 0.6408], ["O", 0.4448, 0.7143, 0.347], ["O", 0.4932, 0.8834, 0.5442], ["Ta", 0.0334, 0.8094, 0.7313], ["O", 0.4329, 0.1062, 0.6297], ["O", 0.5385, 0.0547, 0.3353], ["O", 0.4209, 0.0614, 0.5168], ["Lu", 0.6032, 0.8083, 0.6935], ["O", 0.9572, 0.1777, 0.7027], ["Lu", 0.3678, 0.8495, 0.3529], ["O", 0.4185, 0.8053, 0.7137], ["O", 0.7869, 0.9361, 0.6462], ["O", 0.2354, 0.6919, 0.4162], ["Lu", 0.7279, 0.2073, 0.3601], ["O", 0.9807, 0.2001, 0.6016], ["Lu", 0.0849, 0.9962, 0.5089], ["Ta", 0.5095, 0.0465, 0.5734], ["O", 0.8148, 0.4917, 0.5587], ["Ta", 0.5576, 0.9501, 0.8214], ["O", 0.0398, 0.6546, 0.602], ["O", 0.496, 0.3278, 0.4784], ["O", 0.5763, 0.9956, 0.6496], ["O", 0.1166, 0.427, 0.372], ["O", 0.3757, 0.831, 0.8166], ["O", 0.4993, 0.5931, 0.8114], ["Ta", 0.8013, 0.2683, 0.8429], ["Ta", 0.4532, 0.1299, 0.2876], ["O", 0.6729, 0.585, 0.2851], ["O", 0.1114, 0.1592, 0.3696], ["O", 0.9105, 0.2424, 0.8961], ["O", 0.8684, 0.3548, 0.6666], ["O", 0.8208, 0.4194, 0.8732], ["O", 0.6039, 0.3759, 0.6608], ["O", 0.9678, 0.791, 0.2268], ["Ta", 0.3718, 0.3596, 0.5097], ["O", 0.0194, 0.13, 0.4914], ["O", 0.9038, 0.6292, 0.7169], ["O", 0.322, 0.9431, 0.2761], ["O", 0.1615, 0.8522, 0.3655], ["O", 0.9295, 0.5658, 0.4659], ["Lu", 0.2767, 0.2781, 0.3109], ["Lu", 0.7863, 0.3441, 0.499], ["O", 0.9032, 0.9479, 0.8356], ["Ta", 0.9652, 0.6621, 0.5303], ["Lu", 0.1153, 0.8009, 0.2832], ["O", 0.6717, 0.2423, 0.4337], ["O", 0.8642, 0.4739, 0.2474], ["O", 0.3823, 0.2274, 0.2547], ["Lu", 0.8781, 0.5531, 0.8026], ["O", 0.7986, 0.9493, 0.2814], ["O", 0.3056, 0.8493, 0.618], ["O", 0.494, 0.5932, 0.6995], ["Lu", 0.8376, 0.7895, 0.2844], ["Lu", 0.3293, 0.8268, 0.4828], ["O", 0.0542, 0.5473, 0.7897], ["O", 0.1527, 0.5643, 0.6836], ["O", 0.9343, 0.216, 0.8035], ["Lu", 0.7032, 0.7518, 0.8312], ["Ta", 0.1343, 0.9996, 0.3875], ["O", 0.17, 0.5238, 0.5658], ["Lu", 0.4891, 0.5932, 0.3013], ["Lu", 0.0382, 0.4255, 0.2962], ["Lu", 0.8149, 0.5015, 0.6439], ["O", 0.6618, 0.9855, 0.7602], ["Ta", 0.2016, 0.6446, 0.619], ["Lu", 0.8795, 0.0154, 0.7592], ["O", 0.6226, 0.3149, 0.3198], ["O", 0.6191, 0.125, 0.8519], ["O", 0.8813, 0.4315, 0.3502], ["Lu", 0.9982, 0.3772, 0.7329], ["Ta", 0.7759, 0.4866, 0.3029], ["O", 0.9088, 0.6705, 0.3304], ["O", 0.4334, 0.0888, 0.7277], ["O", 0.5899, 0.1515, 0.2356], ["O", 0.0218, 0.9609, 0.3144], ["H", 0.3102, 0.4369, 0.2195], ["H", 0.783, 0.1804, 0.2576], ["H", 0.9417, 0.7289, 0.1976], ["H", 0.609, 0.2139, 0.2072], ["H", 0.9887, 0.219, 0.8331], ["H", 0.9354, 0.2984, 0.9268], ["H", 0.7318, 0.5481, 0.8832], ["H", 0.9735, 0.9255, 0.8401]]}, "structure_after_r2scan": {"lattice_angstrom": [[11.424, 0.0, 0.0], [-5.712, 9.894, 0.0], [0.0, 0.0, 25.549]], "sites_fractional": [["W", 0.1043, 0.6271, 0.0611], ["Se", 0.7693, 0.2907, 0.9958], ["Se", 0.7698, 0.2926, 0.1263], ["W", 0.2702, 0.9599, 0.0607], ["Se", 0.9369, 0.6261, 0.9953], ["Se", 0.9354, 0.6242, 0.1245], ["W", 0.1036, 0.1268, 0.0613], ["Se", 0.7696, 0.7933, 0.9959], ["Se", 0.7707, 0.7924, 0.1269], ["W", 0.2712, 0.4594, 0.0619], ["Se", 0.9355, 0.1245, 0.9964], ["Se", 0.9368, 0.126, 0.1273], ["W", 0.4368, 0.7932, 0.0618], ["Se", 0.1049, 0.4601, 0.9971], ["Se", 0.1033, 0.4597, 0.1269], ["W", 0.4367, 0.2929, 0.0612], ["Se", 0.1035, 0.9606, 0.9954], ["Se", 0.1045, 0.9609, 0.1259], ["W", 0.6039, 0.6258, 0.0614], ["Se", 0.27, 0.2934, 0.9959], ["Se", 0.2706, 0.2924, 0.1272], ["W", 0.7693, 0.9591, 0.0619], ["Se", 0.4371, 0.6266, 0.9964], ["Se", 0.4381, 0.6267, 0.1271], ["W", 0.6028, 0.1254, 0.0615], ["Se", 0.2711, 0.7931, 0.9957], ["Se", 0.2693, 0.7937, 0.1269], ["W", 0.7689, 0.4579, 0.0605], ["Se", 0.4373, 0.1265, 0.9956], ["Se", 0.4356, 0.1258, 0.1264], ["W", 0.9372, 0.7937, 0.0608], ["Se", 0.603, 0.4594, 0.9954], ["Se", 0.6037, 0.4585, 0.1267], ["W", 0.9363, 0.2918, 0.0615], ["Se", 0.6032, 0.959, 0.9961], ["Se", 0.603, 0.9599, 0.1275], ["O", 0.8783, 0.2364, 0.2862], ["O", 0.102, 0.2457, 0.2794], ["Ta", 0.4074, 0.4647, 0.7409], ["O", 0.4393, 0.9615, 0.4254], ["O", 0.9201, 0.7954, 0.5379], ["Lu", 0.4739, 0.1591, 0.4318], ["O", 0.8349, 0.3539, 0.7782], ["Lu", 0.0397, 0.2577, 0.4301], ["Lu", 0.1065, 0.326, 0.5422], ["O", 0.4937, 0.3592, 0.7534], ["O", 0.4321, 0.7037, 0.6162], ["Lu", 0.0483, 0.6401, 0.3902], ["O", 0.3013, 0.4929, 0.2659], ["O", 0.014, 0.9096, 0.4353], ["Ta", 0.862, 0.8568, 0.6044], ["O", 0.2712, 0.3938, 0.4674], ["Ta", 0.9616, 0.1056, 0.3167], ["O", 0.6948, 0.785, 0.5625], ["O", 0.621, 0.8587, 0.8597], ["O", 0.1582, 0.8122, 0.5102], ["O", 0.7467, 0.5943, 0.8385], ["O", 0.3187, 0.278, 0.6784], ["O", 0.0389, 0.0007, 0.5978], ["Ta", 0.3951, 0.9507, 0.6828], ["O", 0.4196, 0.4715, 0.3606], ["O", 0.3547, 0.1494, 0.3556], ["Ta", 0.51, 0.7099, 0.5511], ["Ta", 0.471, 0.256, 0.6897], ["Lu", 0.2886, 0.6491, 0.7719], ["O", 0.9727, 0.3451, 0.4902], ["O", 0.4759, 0.5238, 0.5491], ["O", 0.1994, 0.8661, 0.6993], ["O", 0.2603, 0.1014, 0.4508], ["O", 0.8792, 0.1406, 0.3759], ["O", 0.697, 0.1871, 0.5674], ["Lu", 0.1026, 0.1558, 0.6584], ["O", 0.4313, 0.6885, 0.4838], ["O", 0.2622, 0.2372, 0.5551], ["O", 0.0205, 0.9768, 0.711], ["O", 0.0176, 0.7943, 0.7885], ["O", 0.7255, 0.7932, 0.742], ["O", 0.2267, 0.4226, 0.7468], ["Lu", 0.335, 0.5718, 0.4109], ["O", 0.16, 0.6581, 0.3066], ["O", 0.8774, 0.7402, 0.6498], ["Lu", 0.8141, 0.1633, 0.6397], ["O", 0.4607, 0.73, 0.3507], ["O", 0.5211, 0.8944, 0.5445], ["Ta", 0.0195, 0.807, 0.7177], ["O", 0.4322, 0.1127, 0.6315], ["O", 0.5496, 0.0744, 0.3376], ["O", 0.4293, 0.061, 0.5186], ["Lu", 0.5901, 0.8092, 0.6872], ["O", 0.9588, 0.1829, 0.7045], ["Lu", 0.3825, 0.8638, 0.3536], ["O", 0.4021, 0.8024, 0.7116], ["O", 0.7909, 0.9439, 0.647], ["O", 0.2459, 0.6988, 0.4179], ["Lu", 0.7463, 0.2263, 0.3578], ["O", 0.0025, 0.2216, 0.6055], ["Lu", 0.1085, 0.0135, 0.5128], ["Ta", 0.5166, 0.0465, 0.576], ["O", 0.8285, 0.5058, 0.5592], ["Ta", 0.5668, 0.9569, 0.8219], ["O", 0.0612, 0.6565, 0.5997], ["O", 0.5195, 0.3341, 0.482], ["O", 0.5792, 0.0018, 0.651], ["O", 0.1394, 0.4309, 0.3744], ["O", 0.3853, 0.8393, 0.8154], ["O", 0.4621, 0.5959, 0.7953], ["Ta", 0.8215, 0.2822, 0.8459], ["Ta", 0.4676, 0.1507, 0.288], ["O", 0.6837, 0.6058, 0.2901], ["O", 0.1198, 0.1653, 0.3744], ["O", 0.95, 0.2792, 0.8962], ["O", 0.8812, 0.3596, 0.665], ["O", 0.8444, 0.4385, 0.8742], ["O", 0.625, 0.3815, 0.658], ["O", 0.9821, 0.7948, 0.225], ["Ta", 0.3896, 0.364, 0.5106], ["O", 0.0369, 0.1417, 0.494], ["O", 0.9234, 0.6097, 0.7181], ["O", 0.3379, 0.9653, 0.275], ["O", 0.1798, 0.8655, 0.3662], ["O", 0.9402, 0.5771, 0.466], ["Lu", 0.2919, 0.2917, 0.3209], ["Lu", 0.7963, 0.3521, 0.5012], ["O", 0.8839, 0.9209, 0.8294], ["Ta", 0.9836, 0.6734, 0.5307], ["Lu", 0.1319, 0.8158, 0.2833], ["O", 0.6928, 0.2515, 0.4334], ["O", 0.838, 0.4835, 0.2415], ["O", 0.3985, 0.2576, 0.2615], ["Lu", 0.917, 0.5724, 0.8031], ["O", 0.8161, 0.9641, 0.2816], ["O", 0.3283, 0.8615, 0.6123], ["O", 0.4908, 0.586, 0.6894], ["Lu", 0.8544, 0.8032, 0.2826], ["Lu", 0.3478, 0.8328, 0.4849], ["O", 0.0918, 0.5532, 0.7937], ["O", 0.1711, 0.573, 0.6839], ["O", 0.9209, 0.1916, 0.8072], ["Lu", 0.6817, 0.7322, 0.8193], ["Ta", 0.1502, 0.01, 0.3907], ["O", 0.209, 0.5413, 0.567], ["Lu", 0.4974, 0.6098, 0.3027], ["Lu", 0.0823, 0.4443, 0.2992], ["Lu", 0.8366, 0.5077, 0.6444], ["O", 0.6544, 0.9764, 0.758], ["Ta", 0.2271, 0.6582, 0.6203], ["Lu", 0.8695, 0.0075, 0.7553], ["O", 0.6341, 0.3308, 0.3233], ["O", 0.6414, 0.133, 0.8546], ["O", 0.9021, 0.4504, 0.3466], ["Lu", 0.0121, 0.3867, 0.7312], ["Ta", 0.7849, 0.5023, 0.3042], ["O", 0.9268, 0.6878, 0.3294], ["O", 0.4537, 0.1005, 0.7296], ["O", 0.5992, 0.1808, 0.2337], ["O", 0.0353, 0.9695, 0.3177], ["H", 0.288, 0.4521, 0.2316], ["H", 0.8303, 0.2047, 0.2534], ["H", 0.9452, 0.7131, 0.2039], ["H", 0.6646, 0.271, 0.2222], ["H", 0.9752, 0.1875, 0.8355], ["H", 0.9956, 0.3586, 0.918], ["H", 0.715, 0.5247, 0.8649], ["H", 0.9543, 0.8971, 0.8299]]}, "definitions": "The barrier for holes is the channel's valence edge less the insulator's, and that for electrons is the insulator's conduction edge less the channel's. By our own rule, the glass's valence edge passes over one filled level for every 20 anions, which in oxides usually puts it 0.2 to 0.7 eV under the highest, and with nitrogen can put it further. Its conduction edge passes over up to as many empty levels that are spread over fewer than ten atoms.", "run_times": ["r²SCAN and HSE06 on the channel in our DFT code, 2 runs (3 to 12 atoms): 24 to 45 s each on 16 vCPUs (AMD EPYC, Intel Xeon).", "melt, quench and vibrations of the glass with PET-MAD, 6 runs (99 atoms): 1,550 to 3,095 s each on 4 vCPUs (AMD EPYC).", "r²SCAN relaxation of the glass in our DFT code, 6 runs (99 atoms): 196 to 558 s each on 16 vCPUs (AMD EPYC, Intel Xeon).", "levels of the glass in our DFT code, once with HSE06 and twice with dielectric-dependent PBE0, 6 runs (99 atoms): 344 to 641 s each on 16 vCPUs (AMD EPYC).", "melt and quench of the film with PET-MAD, 16 runs (128 atoms): 2,063 to 2,522 s each on 4 vCPUs (AMD EPYC).", "relaxation of the sheet on the film with PET-MAD and D3, 16 runs (164 atoms): 469 to 928 s each on 4 vCPUs (AMD EPYC).", "r²SCAN+rVV10 relaxation of the stack in our DFT code, 16 runs (164 atoms): 103 to 261 s each on 16 vCPUs (AMD EPYC)."]}